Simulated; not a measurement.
{"series": "K in the voids of amorphous Ta–N", "what_changes": "the share of N", "about": "These values are gathered from the members' own records, and the series may have further members that aren't given here. A pair of members is compared in the methods that have both. The methods disagree on it if two put it in opposite orders, each by more than any stated margin, and it's otherwise too close to tell if one is within that margin. Signs are counted likewise. A percentage is null where the mean size is within the margin. Agreement between methods doesn't show that they're right.", "quantities": [{"quantity": "the mean solution energy of an extra atom that was put into a void, against its element, in eV", "methods_and_checks": ["Plane-wave PAW DFT, on paths that a learned potential proposed, in cells of 100 to 120 atoms that learned potentials quenched. The other methods are single points on them, and PBEsol's and RPBE's are scaled to their own volumes. This missed its check. It rests on three loose measurements of Cu's activation energy, with a mark of 25% on average. The last probably includes the energy of solution, and our mean top over the element is 58% under it. We found no value that we could use for amorphous Ta–N, Ta–Si–N, Ti–Si–N, W–N or a carbide. In 32 scored cases in metallic glasses the same barrier was on average 53% off, and too low in all. So these single hops' barriers and rates shouldn't be taken for those of long-range diffusion. No solution energy was checked. Sites differ, so in nitrides and carbides a case's mean solution energy has a standard error of about 0.24 eV (34% of its typical size), and its mean barrier one of 0.23 eV (18%). In other hosts those are 0.16 eV (26%) and 0.18 eV (16%)."], "members": [{"member": "amorphous Ta₄N", "note": "In 1 of 6 places it took a host atom's site. Its record has doubts on 1 of 6 places.", "r²SCAN": 4.57, "PBEsol": 4.5, "RPBE": 4.84}, {"member": "amorphous Ta₂N", "note": "In 2 of 6 places it took a host atom's site. Its record has doubts on 1 of 6 places.", "r²SCAN": 3.49, "PBEsol": 3.45, "RPBE": 3.68}, {"member": "amorphous TaN", "note": "In 2 of 6 places it took a host atom's site. Its record has doubts on 4 of 6 places.", "r²SCAN": 2.19, "PBEsol": 1.92, "RPBE": 2.58}, {"member": "amorphous Ta₄N₅", "note": "Its record has doubts on 2 of 6 places.", "r²SCAN": 0.85, "PBEsol": 0.47, "RPBE": 1.28}], "agreement": {"margin": 0.05, "all methods": {"on_each_member's_sign": {"agree": 4, "disagree": 0}, "on_each_pair's_order": {"agree": 6, "disagree": 0}}, "PBEsol against r²SCAN": {"on_each_member's_sign": {"agree": 4, "disagree": 0}, "on_each_pair's_order": {"agree": 6, "disagree": 0}, "mean_difference": -0.19, "mean_absolute_difference_as_percent_of_the_mean_size": 6.8, "mean_absolute_difference_in_changes_between_members_as_percent_of_their_mean_size": 9.8}, "RPBE against r²SCAN": {"on_each_member's_sign": {"agree": 4, "disagree": 0}, "on_each_pair's_order": {"agree": 6, "disagree": 0}, "mean_difference": 0.32, "mean_absolute_difference_as_percent_of_the_mean_size": 11.5, "mean_absolute_difference_in_changes_between_members_as_percent_of_their_mean_size": 6.7}}}, {"quantity": "the mean barrier of the lowest single hop that was found from where it came to rest, in eV", "methods_and_checks": ["Plane-wave PAW DFT, on paths that a learned potential proposed, in cells of 100 to 120 atoms that learned potentials quenched. The other methods are single points on them, and PBEsol's and RPBE's are scaled to their own volumes. This missed its check. It rests on three loose measurements of Cu's activation energy, with a mark of 25% on average. The last probably includes the energy of solution, and our mean top over the element is 58% under it. We found no value that we could use for amorphous Ta–N, Ta–Si–N, Ti–Si–N, W–N or a carbide. In 32 scored cases in metallic glasses the same barrier was on average 53% off, and too low in all. So these single hops' barriers and rates shouldn't be taken for those of long-range diffusion. No solution energy was checked. Sites differ, so in nitrides and carbides a case's mean solution energy has a standard error of about 0.24 eV (34% of its typical size), and its mean barrier one of 0.23 eV (18%). In other hosts those are 0.16 eV (26%) and 0.18 eV (16%)."], "members": [{"member": "amorphous Ta₄N", "note": "5 of 6 places gave a value. In 1 of 6 places it took a host atom's site. Its record has doubts on 1 of 6 places.", "r²SCAN": 1.69, "PBEsol": 1.64, "RPBE": 1.54}, {"member": "amorphous Ta₂N", "note": "In 2 of 6 places it took a host atom's site. Its record has doubts on 1 of 6 places.", "r²SCAN": 2.84, "PBEsol": 2.75, "RPBE": 2.65}, {"member": "amorphous TaN", "note": "5 of 6 places gave a value. In 2 of 6 places it took a host atom's site. Its record has doubts on 4 of 6 places.", "r²SCAN": 2.72, "PBEsol": 2.78, "RPBE": 2.43}, {"member": "amorphous Ta₄N₅", "note": "5 of 6 places gave a value. Its record has doubts on 2 of 6 places.", "r²SCAN": 3.72, "PBEsol": 3.64, "RPBE": 3.45}], "agreement": {"margin": 0.05, "all methods": {"on_each_member's_sign": {"agree": 4, "disagree": 0}, "on_each_pair's_order": {"agree": 5, "disagree": 0, "too_close_to_tell": 1}}, "PBEsol against r²SCAN": {"on_each_member's_sign": {"agree": 4, "disagree": 0}, "on_each_pair's_order": {"agree": 5, "disagree": 0, "too_close_to_tell": 1}, "mean_difference": -0.04, "mean_absolute_difference_as_percent_of_the_mean_size": 2.6, "mean_absolute_difference_in_changes_between_members_as_percent_of_their_mean_size": 7.7}, "RPBE against r²SCAN": {"on_each_member's_sign": {"agree": 4, "disagree": 0}, "on_each_pair's_order": {"agree": 6, "disagree": 0}, "mean_difference": -0.225, "mean_absolute_difference_as_percent_of_the_mean_size": 8.2, "mean_absolute_difference_in_changes_between_members_as_percent_of_their_mean_size": 8.1}}}, {"quantity": "the mean energy at that hop's top, against the guest's element, in eV", "methods_and_checks": ["Plane-wave PAW DFT, on paths that a learned potential proposed, in cells of 100 to 120 atoms that learned potentials quenched. The other methods are single points on them, and PBEsol's and RPBE's are scaled to their own volumes. This missed its check. It rests on three loose measurements of Cu's activation energy, with a mark of 25% on average. The last probably includes the energy of solution, and our mean top over the element is 58% under it. We found no value that we could use for amorphous Ta–N, Ta–Si–N, Ti–Si–N, W–N or a carbide. In 32 scored cases in metallic glasses the same barrier was on average 53% off, and too low in all. So these single hops' barriers and rates shouldn't be taken for those of long-range diffusion. No solution energy was checked. Sites differ, so in nitrides and carbides a case's mean solution energy has a standard error of about 0.24 eV (34% of its typical size), and its mean barrier one of 0.23 eV (18%). In other hosts those are 0.16 eV (26%) and 0.18 eV (16%)."], "members": [{"member": "amorphous Ta₄N", "note": "5 of 6 places gave a value. In 1 of 6 places it took a host atom's site. Its record has doubts on 1 of 6 places.", "r²SCAN": 6.48, "PBEsol": 6.34, "RPBE": 6.61}, {"member": "amorphous Ta₂N", "note": "In 2 of 6 places it took a host atom's site. Its record has doubts on 1 of 6 places.", "r²SCAN": 6.33, "PBEsol": 6.2, "RPBE": 6.33}, {"member": "amorphous TaN", "note": "5 of 6 places gave a value. In 2 of 6 places it took a host atom's site. Its record has doubts on 4 of 6 places.", "r²SCAN": 5.14, "PBEsol": 4.91, "RPBE": 5.25}, {"member": "amorphous Ta₄N₅", "note": "5 of 6 places gave a value. Its record has doubts on 2 of 6 places.", "r²SCAN": 4.74, "PBEsol": 4.22, "RPBE": 4.9}], "agreement": {"margin": 0.05, "all methods": {"on_each_member's_sign": {"agree": 4, "disagree": 0}, "on_each_pair's_order": {"agree": 6, "disagree": 0}}, "PBEsol against r²SCAN": {"on_each_member's_sign": {"agree": 4, "disagree": 0}, "on_each_pair's_order": {"agree": 6, "disagree": 0}, "mean_difference": -0.255, "mean_absolute_difference_as_percent_of_the_mean_size": 4.5, "mean_absolute_difference_in_changes_between_members_as_percent_of_their_mean_size": 19.7}, "RPBE against r²SCAN": {"on_each_member's_sign": {"agree": 4, "disagree": 0}, "on_each_pair's_order": {"agree": 6, "disagree": 0}, "mean_difference": 0.1, "mean_absolute_difference_as_percent_of_the_mean_size": 1.8, "mean_absolute_difference_in_changes_between_members_as_percent_of_their_mean_size": 7.8}}}]}